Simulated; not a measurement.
{"formula": "C5H4CuN2O4", "space_group": "P2_1/c", "property": "refractive index and optical absorption", "method": {"name": "r²SCAN+rVV10 by independent particles, moved to HSE06's gap, without excitons, local fields, phonons or spin–orbit coupling", "program": "dft", "known_error": "We have no test on magnets, and in our tests on 54 other crystals with direct gaps over 1.2 eV, it missed the refractive index measured below the gap by 3% on average."}, "notes": ["The onsets share the error of HSE06's gap. In our tests on nine magnetic oxides of copper, HSE06's gap was always wider than the measured one, by 1.4 eV on average.", "The remaining notes are on the crystal's structure and ground state.", "r²SCAN binds monovalent Cu in oxides too weakly against divalent Cu and the metal, by about 0.1 eV for each Cu atom in our test against measurement. So it makes Cu₂O unstable against CuO and Cu, though the real one is stable.", "Without a U, the gap in r²SCAN+rVV10 of a compound with moments on an open d shell can be several times too narrow.", "r²SCAN+rVV10 can choose the wrong magnetic order, or give one to a crystal that really has none."], "caution": "Some of these results are doubtful; see the notes after them.", "values": {"refractive_index_at_long_wavelengths": 1.68, "electronic_permittivity": 2.83, "refractive_index_at_589_nm": 1.71, "refractive_index_at_589_nm_by_polarisation": {"nearly perpendicular to the ab plane": 1.56, "at 6° from a": 1.72, "along b": 1.83}, "birefringence_at_long_wavelengths": 0.247, "birefringence_at_589_nm": 0.274, "abbe_number": 34, "onset_of_direct_absorption_at_1_per_μm_eV": 3.83, "onset_above_band_gap_eV": 0.01, "onset_of_direct_absorption_at_10_per_μm_eV": 4.63, "direct_absorption_at_589_nm_per_μm": 0, "efficiency_of_an_ideal_solar_cell_0.5_μm_thick_by_direct_absorption_percent": 0.2}, "structure": {"cell": {"a": 8.263, "b": 9.221, "c": 8.331, "beta": 92.48}, "sites": [["Cu", "4e", 0.1272, 0.239, 0.3967], ["C", "4e", 0.0194, 0.014, 0.0914], ["C", "4e", 0.0845, 0.5323, 0.0115], ["C", "4e", 0.4007, 0.0661, 0.8092], ["C", "4e", 0.4338, 0.5643, 0.6831], ["C", "4e", 0.4797, 0.232, 0.4207], ["O", "4e", 0.0251, 0.0826, 0.8115], ["O", "4e", 0.0915, 0.1279, 0.13], ["O", "4e", 0.0923, 0.6599, 0.0652], ["O", "4e", 0.2024, 0.0449, 0.4768], ["N", "4e", 0.3481, 0.1945, 0.8734], ["N", "4e", 0.3869, 0.6928, 0.6125], ["H", "4e", 0.2716, 0.7322, 0.593], ["H", "4e", 0.3165, 0.5139, 0.2623], ["H", "4e", 0.347, 0.4849, 0.7189], ["H", "4e", 0.4812, 0.1275, 0.4781]], "relaxed_in": "r²SCAN+rVV10", "starting_structure": "a measured one from the Crystallography Open Database"}, "ground_state": {"method": "r²SCAN+rVV10", "program": "dft", "energy_above_hull_meV_per_atom": 166, "magnetic_order": "antiferromagnetic"}, "notes_on_the_results": {"notes": ["Every transition is moved up by 2.61 eV, which makes the least direct gap 3.83 eV, as in HSE06. That is also its band gap.", "The transition across r²SCAN+rVV10's least direct gap is weak: its Kane energy 2|p|²/m is 0.03 eV, as a mean over polarisations. That is summed over the 4 transitions within about 0.03 eV of the lowest. No transition at that point up to 3.0 eV higher has a mean Kane energy of 1 eV.", "Some polarisation reaches 1 per μm at 3.83 eV, and at 5.21 eV all of them do, a spread of 1.38 eV. The first polarisation lies at 9° from b and the last at 39° from a, 87° apart. In between, the strongest absorption falls back to 0.80 per μm, at 4.08 eV.", "Up to 11 eV, the mean ε₂, smoothed by 0.1 eV, has peaks of 1.7 at 4.7 eV, 3.1 at 8.0 eV, 5.0 at 8.9 eV and 2.6 at 10.8 eV.", "The shift exceeds the gap that it corrects, so the strength of the absorption near the edge is uncertain. Where that absorption is strong, the index is uncertain too, even at long wavelengths. In a magnet one shift for all transitions is crude, and those within an ion's own shell, which colour many such crystals, are missing. Local fields would lower the index and the absorption most for light polarised perpendicular to its layers. In our tests on four layered semiconductors, that index less the one within the layers was 0.2 to 0.6 too high, so a large birefringence may be half the real one, and a small one many times too small or of the wrong sign."]}, "run_times": {"this_property": ["HSE06 single point with band energies (128 atoms, 4 k-points, bands at 2 k-points, spin-polarised): 1.7 min on 32 vCPUs (AMD EPYC).", "r²SCAN+rVV10 single point with independent-particle optics (128 atoms, 36 k-points, 615 bands, k·p interpolation between the k-points, spin-polarised): 8.8 min on 16 vCPUs (AMD EPYC).", "r²SCAN+rVV10 single point with independent-particle optics (128 atoms, 36 k-points, 1 k-point for the optics, 152 empty bands, spin-polarised): 10 min on 16 vCPUs (AMD EPYC).", "Together these used 6.0 vCPU-hours."]}}